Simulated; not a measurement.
{"formula": "NaSr3Be3(BO3)3F4", "space_group": "R3m", "property": "electric field gradients and quadrupole couplings", "method": {"name": "r²SCAN", "program": "dft", "known_error": "In our tests on 74 crystals, 83 quadrupole couplings of various elements lay typically 10% from the measured ones, and within 25% four times in five, though small ones can be far off."}, "notes": ["The gradients are for atoms at rest. Vzz is the tensor's principal value of largest size. A coupling is the size of eQVzz/h, for the isotope's tabulated quadrupole moment Q (Stone, IAEA, INDC(NDS)-0833, 2021). A site's number counts its element's sites in the structure's order.", "The remaining notes are on the crystal's structure and ground state.", "The gap in r²SCAN is typically 20 to 30% too narrow, by our tests."], "caution": "Some of these results are doubtful; see the notes after them.", "values": {"sites": {"Na": {"Vzz_1e21_V_per_m2": -0.95, "asymmetry": 0.0, "isotope": "23Na", "quadrupole_coupling_size_MHz": 2.38, "highest_NQR_line_MHz": 1.19}, "Sr": {"Vzz_1e21_V_per_m2": -2.21, "asymmetry": 0.61, "isotope": "87Sr", "quadrupole_coupling_size_MHz": 16.3, "highest_NQR_line_MHz": 2.63}, "Be": {"Vzz_1e21_V_per_m2": 0.77, "asymmetry": 0.01, "isotope": "9Be", "quadrupole_coupling_size_MHz": 0.991, "highest_NQR_line_MHz": 0.496}, "B": {"Vzz_1e21_V_per_m2": 2.77, "asymmetry": 0.01, "Vzz_axis": "at 89° to its shortest bond (to O)", "isotope": "11B", "quadrupole_coupling_size_MHz": 2.71, "highest_NQR_line_MHz": 1.36}, "O1": {"Vzz_1e21_V_per_m2": -7.2, "asymmetry": 0.54, "isotope": "17O", "quadrupole_coupling_size_MHz": 4.45, "highest_NQR_line_MHz": 1.27}, "O2": {"Vzz_1e21_V_per_m2": 5.76, "asymmetry": 0.9, "isotope": "17O", "quadrupole_coupling_size_MHz": 3.56, "highest_NQR_line_MHz": 0.957}, "F1": {"Vzz_1e21_V_per_m2": -6.31, "asymmetry": 0.0}, "F2": {"Vzz_1e21_V_per_m2": -0.48, "asymmetry": 0.69}}}, "structure": {"cell": {"a": 10.506, "c": 8.373}, "sites": [["Na", "3a", 0, 0, 0.0003], ["Sr", "9b", 0.1308, 0.8692, 0.6671], ["Be", "9b", 0.242, 0.758, 0.9687], ["B", "9b", 0.1556, 0.8444, 0.1921], ["O", "9b", 0.2297, 0.7703, 0.1554], ["O", "18c", 0.0059, 0.2413, 0.2095], ["F", "3a", 0, 0, 0.2788], ["F", "9b", 0.2397, 0.7603, 0.4977]], "relaxed_in": "r²SCAN", "starting_structure": "a measured one from the Crystallography Open Database"}, "ground_state": {"method": "r²SCAN", "program": "dft", "energy_above_hull_meV_per_atom": 44, "magnetic_order": "none"}, "notes_on_the_results": {"notes": ["Among the atoms of B, Vzz lies along 3 different directions.", "By Löwdin's projections, B's p orbital along the axis of Vzz holds 0.52 electrons, and the two across it 0.64 each on average. These counts move charge from anions to cations, so they compare only between sites with like neighbours, and to about 0.03 electron. In our tests an imbalance of under 0.2 electron followed the gradient poorly.", "Where the asymmetry is near 1, Vzz's sign and axis say little."]}, "run_times": {"this_property": ["r²SCAN single point with electric field gradients (23 atoms, 175 k-points): 22 s on 4 vCPUs (AMD EPYC).", "r²SCAN single point (23 atoms, 175 k-points): 30 s on 4 vCPUs (AMD EPYC).", "Together these used 3.5 vCPU-minutes."]}}